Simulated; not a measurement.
{"formula": "NaInCr2O8·2H2O", "space_group": "C2/m", "property": "Seebeck coefficient against doping and temperature", "of": {"carriers": "holes"}, "method": {"name": "Boltzmann equation at a constant relaxation time, on HSE06's bands with spin–orbit coupling, as our own script fitted them to its levels and r²SCAN's", "program": "The DFT code and BoltzTraP2 26.3.1", "known_error": "In our only tests with gaps over 1 eV in r²SCAN, on three oxides and TiCoSb, whose gaps reach 2.2 eV, it fell short of all 14 measured coefficients, typically by a third."}, "notes": ["BoltzTraP2 interpolated the bands from 254 k-points that symmetry leaves distinct, and misses further points near the edges by about 1 meV.", "Each mass is that of one parabolic band with as many holes and the same conductivity or Seebeck coefficient.", "The values without an axis are for grains of all orientations side by side. In so low a symmetry the axes are the conductivity's principal ones, which are found anew at each doping and temperature.", "While one sign of carrier conducts, the coefficient depends on how the relaxation time changes with energy, and not on its length. The second set of values has scattering in proportion to the density of states, which in doped crystals missed measurements by more, nearly always falling short, and sometimes had the wrong sign.", "Doping only moves the Fermi level in the static crystal's bands, which is crude at 10²¹ per cm³. Phonon drag and polarons are left out, and whether the crystal can be so doped or so heated isn't calculated.", "The remaining notes are on the crystal's structure and ground state.", "In a chromate or an alkali metal's vanadate, the gap in r²SCAN can be too wide, as four were by 15 to 23% in our tests."], "caution": "Some of these results are doubtful; see the notes after them.", "structure": {"cell": {"a": 10.773, "b": 5.608, "c": 7.323, "beta": 112.5}, "sites": [["Na", "2a", 0, 0, 0], ["In", "2c", 0, 0, 0.5], ["Cr", "4i", 0.386, 0, 0.1765], ["O", "4i", 0.2104, 0, 0.5601], ["O", "4i", 0.251, 0, 0.2222], ["O", "4i", 0.3483, 0, 0.943], ["O", "8j", 0.0232, 0.2547, 0.7278], ["H", "4i", 0.2456, 0, 0.4548], ["H", "4i", 0.2796, 0, 0.6944]], "relaxed_in": "r²SCAN", "starting_structure": "a measured one from the Crystallography Open Database"}, "values": {"net_doping_per_cm3": [1e+18, 1e+19, 1e+20, 1e+21], "seebeck_coefficient_microvolt_per_K": {"300 K": [691, 493, 301, 134], "600 K": [791, 593, 395, 206], "900 K": [837, 639, 441, 246]}, "seebeck_coefficient_with_scattering_by_density_of_states_microvolt_per_K": {"300 K": [594, 396, 207, 79], "600 K": [717, 518, 323, 147], "900 K": [778, 579, 382, 192]}, "seebeck_coefficient_by_axis_microvolt_per_K": {"best conducting": {"300 K": [718, 520, 326, 147], "600 K": [797, 599, 401, 206], "900 K": [834, 636, 438, 241]}, "second": {"300 K": [638, 441, 248, 93], "600 K": [769, 571, 375, 201], "900 K": [836, 638, 441, 252]}, "third": {"300 K": [691, 493, 299, 123], "600 K": [803, 605, 408, 224], "900 K": [868, 670, 472, 280]}}, "conductivity_over_relaxation_time_1e18_per_ohm_m_s": {"300 K": [0.0096, 0.095, 0.93, 7.9], "600 K": [0.0073, 0.073, 0.72, 6.7], "900 K": [0.0059, 0.059, 0.59, 5.6]}, "conductivity_over_relaxation_time_by_axis_1e18_per_ohm_m_s": {"best conducting": {"300 K": [0.018, 0.18, 1.8, 17], "600 K": [0.015, 0.15, 1.5, 15], "900 K": [0.013, 0.13, 1.3, 12]}, "second": {"300 K": [0.0093, 0.092, 0.85, 4.9], "600 K": [0.005, 0.05, 0.49, 4.2], "900 K": [0.0039, 0.039, 0.39, 3.6]}, "third": {"300 K": [0.0018, 0.018, 0.17, 1.4], "600 K": [0.0014, 0.014, 0.13, 1.3], "900 K": [0.0012, 0.012, 0.12, 1.2]}}, "fermi_level_below_the_valence_band_top_eV": {"300 K": [-0.14, -0.08, -0.02, 0.06], "600 K": [-0.35, -0.23, -0.11, 0.02], "900 K": [-0.58, -0.4, -0.22, -0.03]}, "conductivity_mass_in_electron_masses": {"300 K": [2.9, 3.0, 3.0, 3.6], "600 K": [3.9, 3.9, 3.9, 4.2], "900 K": [4.8, 4.8, 4.8, 5.0]}, "seebeck_mass_in_electron_masses": {"300 K": [4.6, 4.6, 4.8, 5.2], "600 K": [5.0, 5.0, 5.0, 5.1], "900 K": [4.8, 4.8, 4.8, 4.7]}, "highest_power_factor_over_relaxation_time_1e10_W_per_m_K2_s": {"300 K": 14, "600 K": 28, "900 K": 34}, "doping_at_that_power_factor_per_cm3": {"300 K": 8e+20, "600 K": 1e+21, "900 K": 1e+21}, "seebeck_coefficient_at_that_power_factor_microvolt_per_K": {"300 K": 150, "600 K": 206, "900 K": 246}, "gap_of_these_bands_eV": 4.09}, "ground_state": {"method": "r²SCAN", "program": "dft", "energy_above_hull_meV_per_atom": 0, "magnetic_order": "none"}, "notes_on_the_results": {"notes": ["The bands are r²SCAN's, corrected by a fit to HSE06's own levels at 40 k-points. Near the edges the fit misses a point that is left out of it by about 3 meV, on average.", "The bands have a gap of 4.09 eV, against a gap of 2.95 eV in r²SCAN with spin–orbit coupling.", "Within 0.3 eV of their top, the valence bands have maxima at the zone-boundary point k = (1, 0, −0.5) (one valley), at the zone-boundary point k = (1, 0, 0) (one valley, 0.04 eV lower), at the zone-boundary point k = (1, 0, −0.5) (one valley, 0.12 eV lower) and at Γ (one valley, 0.21 eV lower). Here k is in the reciprocal axes of the conventional cell. Valleys with a barrier of under 15 meV between them count as one.", "The highest power factor is sought among the dopings of 10¹⁷ to 10²¹ per cm³ that give the coefficient the carriers' own sign, and leave the Fermi level within 0.5 eV of the gap. At 600 and 900 K it is still rising at one of those limits."]}, "run_times": {"this_property": ["r²SCAN+SOC single point with band energies, 5 runs (18 atoms, 48 k-points): from 11 s (bands at 10 k-points) to 26 s (bands at 89 k-points) on 16 vCPUs (AMD EPYC), summing to 1.7 min.", "Gaussian-process model of a hybrid's correction to the bands, 3 runs: 2 to 3 s each on 4 vCPUs (AMD EPYC), summing to 7 s.", "HSE06+SOC single point with band energies, 2 runs (18 atoms, 3×3×3 k-mesh, light settings): 76 s (bands at 12 k-points) and 81 s (bands at 18 k-points) on 16 vCPUs (AMD EPYC).", "BoltzTraP2, band interpolation and Boltzmann transport (18 atoms, 12 bands, 254 irreducible k-points): 6 s on 4 vCPUs (AMD EPYC).", "BoltzTraP2, band interpolation and search for valleys (18 atoms, 12 bands, 254 irreducible k-points): 3 s on 4 vCPUs (AMD EPYC).", "Together these used 71 vCPU-minutes."]}}